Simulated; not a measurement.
{"formula": "CaYAuTe3", "space_group": "P2_1/m", "property": "dielectric response", "method": {"name": "r²SCAN perturbation theory for the field, and r²SCAN+rVV10 finite displacements for the vibrations, at 0 K", "program": "dft", "known_error": "In our tests against measurements, in r²SCAN, electronic permittivities over 5, in transition metals' compounds, were typically 16% too high (12 crystals), and static ones under 20 in those compounds were 13% off (10, mostly measured at room temperature)."}, "notes": ["In our tests on crystals that have gaps under 1.5 eV and no Pb or Bi, the electronic permittivity was up to 40% off.", "The indices and the reflectance, at normal incidence, hold well below the gap and above the vibrations, and the polarisability is by Clausius and Mossotti's relation. A single permittivity is a mean over directions, and the single index and the reflectance follow from the mean electronic permittivity. The principal indices are listed lowest first, and the birefringence is their spread.", "Tensors have x along a and y in the plane of a and b, and a Born tensor is that of the atom at its site's listed position, with a row for each direction of the field. An element's sites are numbered in the structure's order.", "The listed frequencies are harmonic, at Γ and transverse, with each degenerate set given once. Stability away from Γ wasn't calculated.", "The values leave out spin–orbit coupling.", "The remaining notes are on the crystal's structure and ground state.", "Without spin–orbit coupling, a narrow gap in r²SCAN+rVV10 of a compound of Sb, Te, Hg or Tl can be too wide as well as too narrow."], "caution": "Some of these results are doubtful; see the notes after them.", "structure": {"cell": {"a": 8.352, "b": 4.255, "c": 10.148, "beta": 103.1}, "sites": [["Ca", "2e", 0.209, 0.25, 0.2808], ["Y", "2e", 0.6814, 0.25, 0.1737], ["Au", "2e", 0.0927, 0.25, 0.586], ["Te", "2e", 0.0659, 0.25, 0.8524], ["Te", "2e", 0.5881, 0.25, 0.8557], ["Te", "2e", 0.7128, 0.25, 0.4776]], "relaxed_in": "r²SCAN+rVV10", "starting_structure": "a calculated one from the Open Quantum Materials Database"}, "values": {"static_permittivity": 19.3, "electronic_permittivity": 9.73, "ionic_permittivity": 9.62, "refractive_index": 3.12, "principal_refractive_indices": [2.967, 3.112, 3.271], "birefringence": 0.303, "reflectance_below_the_gap": 0.265, "electronic_polarisability_Å3_per_formula_unit": 31.2, "static_permittivity_tensor": [[19.2, 0, 1.4], [0, 23.5, 0], [1.4, 0, 15.3]], "electronic_permittivity_tensor": [[9.58, 0, 0.28], [0, 10.7, 0], [0.28, 0, 8.91]], "born_charges_e": [{"site": "Ca", "mean": 2.88, "tensor": [[3.02, 0, -0.52], [0, 2.96, 0], [-0.27, 0, 2.66]]}, {"site": "Y", "mean": 3.57, "tensor": [[2.77, 0, 1.2], [0, 4.27, 0], [0.79, 0, 3.68]]}, {"site": "Au", "mean": 0.94, "tensor": [[0.96, 0, -0.19], [0, 1.33, 0], [-0.03, 0, 0.54]]}, {"site": "Te1", "mean": -2.26, "tensor": [[-2.23, 0, -0.19], [0, -2.87, 0], [-0.27, 0, -1.68]]}, {"site": "Te2", "mean": -2.64, "tensor": [[-2.61, 0, -0.1], [0, -2.95, 0], [-0.04, 0, -2.35]]}, {"site": "Te3", "mean": -2.5, "tensor": [[-1.9, 0, -0.2], [0, -2.74, 0], [-0.18, 0, -2.85]]}], "infrared_active_frequencies_cm-1": [17, 31, 41, 75, 81, 101, 106, 119, 124, 132, 142, 153, 159, 165, 189], "permittivity_that_each_adds": [1.45, 0.3, 0.33, 0.58, 0.7, 0.01, 0.24, 0.49, 0.22, 0.29, 1.71, 0.75, 1.96, 0.5, 0.08], "other_optical_frequencies_cm-1": [31, 37, 41, 53, 59, 64, 91, 94, 103, 108, 119, 133, 138, 146, 160, 162, 169, 182], "highest_polar_longitudinal_frequency_cm-1": 201}, "ground_state": {"method": "r²SCAN+rVV10", "program": "dft", "energy_above_hull_meV_per_atom": 32, "magnetic_order": "none"}, "notes_on_the_results": {"notes": ["The least direct gap is only 0.50 eV in r²SCAN+rVV10, whose gaps are usually too narrow, so the electronic permittivity and the figures that grow with it may be too large. In our tests r²SCAN's ε∞ was 7% above measurement in GaAs, but 29% in Cu₂O, whose band edge has d states.", "Of the 9.62 that the ions add to the mean permittivity, 1.96 comes from the vibration at 159 cm⁻¹ (kinetic energy 69% Ca, 20% Te and 11% Y), 1.71 from that at 142 cm⁻¹ (57% Ca, 28% Te and 14% Y) and 1.45 from that at 17 cm⁻¹ (67% Au and 23% Te). The polar vibrations' mean frequency, weighted by what each adds and taken over inverse squares, is 40 cm⁻¹.", "The lowest optical vibration's kinetic energy is 67% Au and 23% Te, and the highest one's 72% Y, 16% Te and 12% Ca.", "The lowest frequency is too near zero to tell whether the crystal would distort, since for such a vibration a real one under 20 cm⁻¹ can't be told from an imaginary one.", "The structure's symmetry forbids piezoelectricity."]}, "run_times": {"this_property": ["r²SCAN+rVV10 finite-difference Γ-point phonons with their ground state (12 atoms, 120 k-points): 5.9 min on 16 vCPUs (Intel Xeon).", "r²SCAN DFPT permittivity and Born charges with their ground state (12 atoms, 120 k-points, further k-points of its own for the field's response): 2.7 min on 16 vCPUs (AMD EPYC).", "Together these used 2.3 vCPU-hours."]}}